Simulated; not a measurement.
{"formula": "VRu2Pt", "space_group": "P4/mmm", "property": "relaxed structure and formation energy", "method": {"name": "r²SCAN", "program": "dft", "known_error": "On alloys and other crystals with few anions or none in our tests, it missed measured formation enthalpies by 0.05 eV per atom and volumes by 1.5% on average. Its competing phases and elements may have used any of our builds. Put on one zero, their energies agreed within 0.13 meV per atom in nine of ten, but about one magnetic run in fifty ended in another state."}, "notes": ["A learned potential took the relaxation's first steps, and DFT finished it. No distortion of lower symmetry was looked for, except any that an order of spins or orbitals brings, so the crystal may be unstable against one.", "The values with spin–orbit coupling rest on a further run, with no atom moved. All the others leave it out.", "The hull is built from a list of measured and predicted phases of these elements, in the same method. Most of those were relaxed by a learned potential and then loosely by DFT, which in a few left the potential's cell as it was.", "In our tests the cohesive energies of 22 transition metals missed by 0.4 eV per atom on average, and a compound carries its elements' errors in proportion.", "The states at the Fermi level are averaged over about 0.1 eV.", "The formation energy is relative to bcc V, hcp Ru and fcc Pt.", "Our list of phases has no other structure of this formula, so none was compared."], "structure": {"cell": {"a": 3.807, "c": 3.792}, "sites": [["V", "1a", 0, 0, 0], ["Ru", "2e", 0, 0.5, 0.5], ["Pt", "1c", 0.5, 0.5, 0]], "relaxed_in": "r²SCAN", "before_relaxation": {"source": "a calculated one from the Open Quantum Materials Database", "space_group": "P4/mmm", "cell": {"a": 3.834, "c": 3.8}, "sites": [["V", "1a", 0, 0, 0], ["Ru", "2e", 0, 0.5, 0.5], ["Pt", "1c", 0.5, 0.5, 0]]}}, "values": {"formation_energy_eV_per_atom": -0.321, "energy_above_hull_meV_per_atom": 18, "cohesive_energy_eV_per_atom": 6.06, "band_gap_eV": 0.0, "states_at_fermi_level_per_eV_per_atom": 0.78, "unenhanced_sommerfeld_coefficient_mJ_per_K2_per_mol_of_atoms": 1.85, "density_g_per_cm3": 13.54, "volume_Å3_per_atom": 13.74, "magnetic_order": "none", "formation_energy_with_spin_orbit_eV_per_atom": -0.323, "band_gap_with_spin_orbit_eV": 0.0, "states_at_fermi_level_with_spin_orbit_per_eV_per_atom": 0.79, "dimensions_of_bonding": 3, "is_polar": false, "nearest_neighbours_Å": {"Ru–Pt": 2.69, "V–Ru": 2.69}, "neighbours": {"V": "8 Ru at 2.69 Å and 4 Pt at 2.69 Å [cuboctahedron]", "Ru": "4 V at 2.69 Å, 4 Pt at 2.69 Å and 4 Ru at 2.69 Å [cuboctahedron]", "Pt": "8 Ru at 2.69 Å and 4 V at 2.69 Å [cuboctahedron]"}, "shortest_distances_of_other_pairs_Å": {"V–V": 3.79, "Pt–Pt": 3.79}, "lowest_mixture_of_other_formulas": [{"formula": "VPt", "space_group": "Pmma", "share_of_atoms": 0.5, "formation_energy_eV_per_atom": -0.678, "structure_is_from": "the Materials Project"}, {"formula": "Ru", "share_of_atoms": 0.5}], "energy_above_that_mixture_meV_per_atom": 18}, "notes_on_the_results": {"notes": ["No lower state came from starting with parallel or opposed spins. The first, coarse run had moments, which died in the relaxation."]}, "run_times": {"relaxation_and_ground_state": ["The learned potential PET-OMat, first guess at the structure, which DFT may not use (4 atoms): 10 s on 4 vCPUs (AMD EPYC).", "r²SCAN single point, 15 runs: from 6 s (4 atoms, 768 k-points, light settings) to 25 s (8 atoms, 384 k-points, spin-polarised, light settings) on 4 vCPUs (AMD EPYC), summing to 3.2 min.", "r²SCAN relaxation, 2 runs (4 atoms, 686 k-points, spin-polarised): 18 s (5 steps) and 22 s (6 steps) on 4 vCPUs (AMD EPYC).", "r²SCAN relaxation (4 atoms, 3,920 k-points, 4 steps): 9 s on 16 vCPUs (AMD EPYC).", "r²SCAN single point with band energies (4 atoms, 768 k-points, bands at 322 k-points): 13 s on 4 vCPUs (AMD EPYC).", "r²SCAN single point with density of states (4 atoms, 2,662 k-points): 21 s on 4 vCPUs (AMD EPYC).", "r²SCAN+SOC single point with density of states (4 atoms, 2,662 k-points): 20 s on 16 vCPUs (AMD EPYC).", "Together these used 26 vCPU-minutes."]}}